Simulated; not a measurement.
{"formula": "BaBeTiO4", "space_group": "Cm", "property": "refractive index and optical absorption", "method": {"name": "r²SCAN by independent particles, moved to HSE06's gap, without excitons, local fields, phonons or spin–orbit coupling", "program": "dft", "known_error": "In our tests on 54 crystals with direct gaps over 1.2 eV, it missed the refractive index measured below the gap by 3% on average, while Abbe numbers were about a quarter too high, and absorption near the edge was often only half the measured."}, "notes": ["The onsets share the error of HSE06's gap. In our tests on 35 oxides of early transition metals to which it gave over 4 eV, HSE06's gap was always wider than the measured one, mostly an edge of absorption, by 1.0 eV on average.", "Coordinates of k are in the reciprocal axes of the conventional cell.", "The remaining notes are on the crystal's structure and ground state.", "In a wide-gap oxide of Ti, V, Nb, Ta, Mo or W, the gap in r²SCAN is typically 0 to 15% below the measured edge of absorption, by our tests."], "values": {"refractive_index_at_long_wavelengths": 1.81, "electronic_permittivity": 3.28, "refractive_index_at_589_nm": 1.84, "refractive_index_at_589_nm_by_polarisation": {"along c": 1.83, "along b": 1.84, "perpendicular to the bc plane": 1.86}, "birefringence_at_long_wavelengths": 0.023, "birefringence_at_589_nm": 0.025, "abbe_number": 39, "onset_of_direct_absorption_at_1_per_μm_eV": 5.96, "onset_above_band_gap_eV": 0.13, "onset_of_direct_absorption_at_10_per_μm_eV": 6.31, "direct_absorption_at_589_nm_per_μm": 0, "efficiency_of_an_ideal_solar_cell_0.5_μm_thick_by_direct_absorption_percent": 0.0}, "structure": {"cell": {"a": 9.086, "b": 5.501, "c": 5.176, "beta": 124.41}, "sites": [["Ba", "2a", 0, 0, 0], ["Be", "2a", 0.274, 0, 0.765], ["Ti", "2a", 0.5206, 0, 0.5126], ["O", "2a", 0.3211, 0, 0.1186], ["O", "2a", 0.4631, 0, 0.7948], ["O", "4b", 0.1564, 0.2371, 0.5749]], "relaxed_in": "r²SCAN", "starting_structure": "a calculated one, made by putting other elements into a structure from the Materials Project or the Crystallography Open Database and relaxing it with the learned potential PET-OMat"}, "ground_state": {"method": "r²SCAN", "program": "dft", "energy_above_hull_meV_per_atom": 72, "magnetic_order": "none"}, "notes_on_the_results": {"notes": ["Every transition is moved up by 1.06 eV, which makes the least direct gap 5.93 eV, as in HSE06. The band gap in HSE06 is 5.83 eV, and without phonons nothing is absorbed between the two.", "The transition across r²SCAN's least direct gap, at the zone-boundary point k = (0, 0, 0.5), is weak: its Kane energy 2|p|²/m is 0.56 eV, as a mean over polarisations. The first transition at that point whose mean Kane energy is 1 eV or more lies 1.29 eV higher.", "Some polarisation reaches 1 per μm at 5.93 eV, and at 6.31 eV all of them do, a spread of 0.38 eV. The first polarisation lies along b and the last at 17° from c, 90° apart.", "Up to 13 eV, the mean ε₂, smoothed by 0.1 eV, has peaks of 5.5 at 7.7 eV and 4.5 at 10.2 eV."]}, "run_times": {"this_property": ["HSE06 single point with band energies (7 atoms, 48 k-points, bands at 1 k-point): 8 s on 16 vCPUs (AMD EPYC).", "r²SCAN single point with independent-particle optics (7 atoms, 144 k-points, 72-point k-mesh for the optics, 57 bands, k·p interpolation between the k-points): 43 s on 4 vCPUs (Intel Xeon).", "r²SCAN single point with independent-particle optics (7 atoms, 144 k-points, 1 k-point for the optics, 25 empty bands): 27 s on 4 vCPUs (Intel Xeon).", "Together these used 6.8 vCPU-minutes."]}}